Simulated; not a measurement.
{"formula": "Nd3Sb5O12", "space_group": "I-43m", "property": "piezoelectric response", "method": {"name": "r²SCAN, from the Berry phases and stresses of strained cells, the Born charges and the vibrations at Γ, at 0 K", "program": "our DFT code", "known_error": "In our tests of r²SCAN on three crystals like wurtzite, d₃₃ was 2 to 20% from the measured one, and a soft crystal's coefficients, or those whose electrons' and atoms' parts largely cancel, can be much further off; none of those tests used our PAW files with 4f in the core."}, "notes": ["The coefficients are the independent ones of one domain, in Voigt's notation, with x along a and y in the plane of a and b. e is for a held strain, and d for a free crystal. Both change sign in the inverted crystal.", "The values leave out spin–orbit coupling.", "The remaining notes are on the crystal's structure and ground state.", "Nd is calculated as trivalent, with its 4f electrons held in the core, so their moment and levels are left out. Its PAW file is pslibrary's, regenerated with an added f projector that was set by agreement with VASP.", "The gap in r²SCAN is usually too narrow, but the 4f levels that are left out, above all Pr's and Tb's, can really lie inside a wide gap, and make the real one narrower still.", "The ground state's values with spin–orbit coupling are our DFT code's without it, plus the changes that VASP finds in r²SCAN, since our DFT code can't add it with our PAW files that hold 4f electrons in the core."], "values": {"largest_longitudinal_e_C_per_m2": 0.3, "largest_longitudinal_d_pC_per_N": 3.9, "largest_shear_d_pC_per_N": 6.7, "size_of_hydrostatic_d_pC_per_N": 0.0, "largest_longitudinal_g_mV_m_per_N": 22.1, "largest_thickness_coupling_k2_percent": 0.5, "largest_shear_thickness_coupling_k2_percent": 1.0, "largest_clamped_film_e31f_C_per_m2": 0.29, "largest_harvesting_figure_GPa": 0.5, "e_C_per_m2": {"e14": 0.26}, "d_pC_per_N": {"d14": 6.7}, "elastic_constants_GPa": {"C11": 127, "C12": 32.1, "C44": 39.2}}, "structure": {"cell": {"a": 11.048}, "sites": [["Nd", "12d", 0.25, 0.5, 0], ["Sb", "8c", 0.2465, 0.2465, 0.2465], ["Sb", "12e", 0.2803, 0, 0], ["O", "24g", 0.0977, 0.0977, 0.391], ["O", "24g", 0.1383, 0.1383, 0.6658]], "relaxed_in": "r²SCAN", "starting_structure": "a calculated one from the Materials Project"}, "ground_state": {"method": "r²SCAN", "program": "our DFT code", "energy_above_hull_meV_per_atom": 0, "magnetic_order_without_4f_moments": "none"}, "notes_on_the_results": {"notes": ["The longitudinal e is largest in size along [111], at +0.30 C/m². Of that, −0.06 comes from the electrons with the atoms held, and +0.36 from the atoms' shifts, to which the vibration at 241 cm⁻¹ (54% O, 30% Nd and 16% Sb, by kinetic energy) gives +0.37.", "A plate's most nearly longitudinal thickness vibration has a coupling k² of up to 0.5%, with the plate's normal along [111]. Along it, the static permittivity with the cell held is 19.5, and the stiffness against stretching is 116 GPa. A shear thickness vibration's k² is up to 1.0%, with the normal along [110]. Its motion is along (x, y, z) = (0.00, 0.00, 1.00), with an e of 0.26 C/m² in size and a stiffness at zero field of 39.2 GPa. The static permittivity along that normal is 19.5.", "In a film that its substrate holds in the plane, the transverse coefficient e₃₁,f, which is the charge on its faces for a stretch in the plane, is up to 0.29 C/m² in size, with the film's normal along (x, y, z) = (0.39, 0.39, 0.84). With that normal, e₃₁,f is −0.29 C/m² for a stretch along (x, y, z) = (0.71, −0.71, 0.00), against −0.05 for one across that. Of the −0.29, +0.06 comes from the electrons with the atoms held, and −0.35 from the atoms' shifts, to which the vibration at 241 cm⁻¹ (54% O, 30% Nd and 16% Sb, by kinetic energy) gives −0.36. The harvesting figure e₃₁,f²/ε is up to 0.50 GPa, with the normal along (x, y, z) = (0.39, 0.39, 0.84), where the film's relative permittivity is 19.6.", "In size, the largest longitudinal d is 3.9 pC/N, along [111]. The largest voltage coefficient g of a plate with electrodes on its faces, which is d over the free crystal's permittivity, both along its normal, is 22.1 mV m/N, along [111]. The largest shear coefficient of any cut is 6.7 pC/N in size, with the field along [001], and the shear in the plane normal to the field. The crystal isn't polar, so an equal pressure on all sides gives no polarisation."]}, "run_times": {"this_property": ["Our DFT code, r²SCAN DFPT Γ-point phonons, permittivity and Born charges with their ground state (40 atoms, 3×3×3 k-mesh, 4×4×4 k-mesh for the field's response in a reduced basis): 19 min on 16 vCPUs (AMD EPYC).", "Our DFT code, r²SCAN single point with Berry-phase polarisation, 3 runs (40 atoms, 3×3×3 k-mesh): 41 to 73 s each on 4 vCPUs (AMD EPYC), summing to 3.0 min.", "Together these used 5.3 vCPU-hours."]}}